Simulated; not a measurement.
{"formula": "Mg2GaPN4", "space_group": "Pmn2_1", "property": "pair of antisites", "of": {"defect": "Ga and Mg on each other's sites", "charge": 0}, "method": {"name": "r²SCAN supercell, relaxed in a fixed cell", "program": "dft", "known_error": "It wasn't checked against measurement; in our tests larger cells changed it by up to 0.52 eV, and may change it by more where the two atoms aren't neighbours or leave their sites."}, "notes": ["Two nearby atoms of unlike elements, from among Ga and Mg, were exchanged in a supercell of 128 atoms that repeats every 11.9 Å, and all atoms were relaxed in the fixed cell.", "Only the neutral defect was calculated, though in a crystal with a gap a charged one may cost less.", "The remaining notes are on the crystal's structure and ground state.", "The gap in r²SCAN is typically 20 to 30% too narrow, by our tests."], "values": {"energy_to_exchange_two_nearby_atoms_eV": 0.17}, "structure": {"cell": {"a": 6.144, "b": 5.633, "c": 5.075}, "sites": [["Mg", "4b", 0.2479, 0.171, 0], ["Ga", "2a", 0, 0.3542, 0.4933], ["P", "2a", 0, 0.6644, 0.9904], ["N", "2a", 0, 0.3924, 0.1112], ["N", "2a", 0, 0.6553, 0.667], ["N", "4b", 0.2226, 0.8126, 0.089]], "relaxed_in": "r²SCAN", "starting_structure": "a calculated one from the Alexandria database"}, "ground_state": {"method": "r²SCAN", "program": "dft", "energy_above_hull_meV_per_atom": 34, "magnetic_order": "none"}, "notes_on_the_results": {"notes": ["The cheapest pair is Ga–Mg (3.09 Å), whose exchange takes 0.17 eV.", "The mean distance to the atoms that were nearest to each site goes from 1.97 to 2.08 Å with Mg on Ga's site (4 N) and from 2.06 to 1.97 Å with Ga on Mg's site (4 N).", "The crystal's gap in r²SCAN is 3.13 eV, and the swap leaves no level deep in it, and no free electrons or holes.", "A learned potential (PET-OMat) gave DFT its first guesses, and found no other low minimum by pushing the atoms around this pair, leaving aside any in which it goes back. Also relaxed: Ga–Mg (3.11 Å), 0.05 eV higher; Ga–Mg (3.16 Å), 0.07 eV higher; Ga–Mg (3.34 Å), 0.09 eV higher."]}, "run_times": {"this_property": ["The learned potential PET-OMat, relaxations of a supercell with an antisite pair (128 atoms, 4 defect positions): 99 s on 16 vCPUs (AMD EPYC).", "r²SCAN relaxation in a fixed cell, 5 runs (128 atoms, 4 k-points): from 19 s to 37 s (both of those: 4 steps) on 16 vCPUs (AMD EPYC), summing to 2.4 min.", "r²SCAN single point, 12 runs (128 atoms): from 33 s (4 k-points, spin-polarised) to 67 s (16 k-points) on 16 vCPUs (AMD EPYC), summing to 9.4 min.", "r²SCAN single point, 2 runs (16 atoms): 7 s (32 k-points) and 13 s (128 k-points) on 4 vCPUs (AMD EPYC).", "Together these used 3.6 vCPU-hours.", "Its runs, timed or not, include those on the perfect crystal."]}}